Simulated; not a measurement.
{"material": "amorphous Be₀.₈Ti₀.₂O₁.₂ on monolayer MoS₂", "family": "amorphous insulators on monolayer channels", "design": {"channel": "MoS2", "host": "Be", "guest": "Ti", "share": 0.2, "nitrogen": 0}, "what": "one periodic stack of amorphous Be₀.₈Ti₀.₂O₁.₂ and monolayer MoS₂, with two interfaces", "formula": "Be56Mo12Ti14H8O88S24", "method": "A stack is periodic, with one perfect trigonal prismatic sheet of 12 formula units between the two faces of a film of the insulator. The film was melted and quenched alone by the learned potential PET-MAD, with every mass set to 25 u, and four hydrogens on each face, which extra anions balance (two H₂O in an oxide). Restraints kept it within 21 Å, the anions apart, and each hydrogen on an anion near its face. That potential, with D3's dispersion, laid the sheet on the film and set the stack's height. Then r²SCAN+rVV10 relaxed its atoms for up to about eight steps at Γ, and r²SCAN at one other k-point lined up the sheet and the film's middle by the potentials at their atoms. The insulator's edges are medians over 6 cells of the glass alone, which PET-MAD quenched and r²SCAN relaxed. They are from PBE0 with 1/ε∞ of exact exchange, in one snapshot of PET-MAD's zero-point and 300 K vibrations. The sheet is cut from the 2H crystal, as r²SCAN+rVV10 relaxes that. Its edges are the free sheet's in HSE06, each moved as spin–orbit coupling moves r²SCAN's. The code is our DFT code, but for the crystal, the spin–orbit shifts and the glass's ε∞, which are VASP's.", "check_against_measurements": {"summary": "This method failed its check, against 20 barriers for holes by photoemission on MoS₂ and WS₂ of one or more layers. A change of insulator was 1.31 eV off (root mean square), where 0.5 was allowed and predicting no change gives 1.28. The values were 1.0 eV off, and the worst, one each of TiO₂ and ZnO, 2.5 eV. Three changes of channel on silica were 0.95 eV off, against 0.57. Six conduction edges by internal photoemission were from 0.4 eV too low to 1.4 eV too high. These figures are from before hydrogen was tethered to the anions in the melt. The channel's gap, which the barrier for electrons subtracts, is unchecked, as are the density, the permittivity and the bonds.", "properties": {}}, "caveats": ["The barriers rest on the dipoles of the film's faces, which the potential and the assumed amount of hydrogen set, and the standard errors leave that out. The potential feels no long-range field, and nothing keeps a film unpolarised. So a stack's barriers are for the film's middle, between faces whose own can differ by 2 eV. An insulator that is grown on a sheet may meet it quite differently, and its screening of the sheet's gap isn't included.", "A stack has a gap if r²SCAN gives it over 0.3 eV at its one k-point. The others are averaged in, and the mean is unsound if they are the majority.", "By our own rule, a cell is partly crystallised if its cations' strongest Bragg peak is over half a perfect crystal's. Glassy ones have 0.15 to 0.4 of it, and some lie between.", "The hybrid's gaps of these glasses can miss those of real films by about 2 eV either way. Silica's is 9.9 eV against a measured 8.9 (Afanas'ev and Stesmans, 2000).", "The quick quench leaves defects in some films, such as molecules of water, or silicon with under four anions."], "this_stack": {"electron_barrier_ev": 2.142, "hole_barrier_ev": 1.896, "r2scan_gap_at_one_k_point_ev": 2.107}, "mean_of_all_stacks": {"electron_barrier_ev": 1.985, "hole_barrier_ev": 2.051, "percent_with_a_gap": 100.0}, "partly_crystallised": false, "strongest_bragg_peak_of_the_cations": 0.176, "closest_pair_across_without_hydrogen": {"atoms": "S–O", "angstrom": 3.1}, "hydrogens_on_no_anion": 0, "oxygens_with_two_or_more_hydrogens": 0, "quench_ps": 14.4, "structure_from_learned_potential": {"lattice_angstrom": [[11.0, 0.0, 0.0], [-5.5, 9.526, 0.0], [0.0, 0.0, 24.685]], "sites_fractional": [["Mo", 0.1841, 0.6744, 0.0559], ["S", 0.8506, 0.3415, 0.992], ["S", 0.8508, 0.3432, 0.1171], ["Mo", 0.351, 0.0078, 0.0561], ["S", 0.018, 0.6752, 0.9926], ["S", 0.0167, 0.6738, 0.1189], ["Mo", 0.1836, 0.1748, 0.0557], ["S", 0.8519, 0.842, 0.9921], ["S", 0.8497, 0.8412, 0.1182], ["Mo", 0.3502, 0.5072, 0.0544], ["S", 0.0175, 0.1746, 0.9924], ["S", 0.0168, 0.1753, 0.1183], ["Mo", 0.5181, 0.8426, 0.0549], ["S", 0.1834, 0.5086, 0.9919], ["S", 0.1845, 0.5076, 0.1178], ["Mo", 0.5172, 0.3408, 0.0552], ["S", 0.1839, 0.0079, 0.993], ["S", 0.1837, 0.0087, 0.1191], ["Mo", 0.6853, 0.6744, 0.0544], ["S", 0.3499, 0.3393, 0.9921], ["S", 0.351, 0.3421, 0.1183], ["Mo", 0.8503, 0.0082, 0.0551], ["S", 0.5179, 0.6754, 0.9917], ["S", 0.5195, 0.6753, 0.116], ["Mo", 0.6837, 0.1744, 0.055], ["S", 0.3502, 0.8411, 0.9933], ["S", 0.3515, 0.8409, 0.119], ["Mo", 0.8502, 0.5085, 0.0549], ["S", 0.5163, 0.1736, 0.9924], ["S", 0.5185, 0.1758, 0.1187], ["Mo", 0.0171, 0.8409, 0.0558], ["S", 0.6834, 0.5069, 0.9915], ["S", 0.6838, 0.5082, 0.1178], ["Mo", 0.0173, 0.3414, 0.055], ["S", 0.6843, 0.0085, 0.9919], ["S", 0.6843, 0.0084, 0.118], ["O", 0.5661, 0.1333, 0.5729], ["O", 0.288, 0.4705, 0.2999], ["Be", 0.5369, 0.0059, 0.5379], ["Be", 0.3132, 0.4382, 0.5373], ["O", 0.0856, 0.9459, 0.6971], ["O", 0.732, 0.3535, 0.7673], ["Ti", 0.1725, 0.5694, 0.4564], ["Be", 0.6866, 0.9184, 0.4541], ["Ti", 0.9165, 0.5776, 0.6109], ["O", 0.8666, 0.0569, 0.5701], ["Be", 0.1963, 0.0156, 0.5903], ["O", 0.2831, 0.2202, 0.2885], ["Be", 0.2778, 0.4148, 0.4264], ["O", 0.141, 0.9204, 0.5424], ["Be", 0.0113, 0.4071, 0.3794], ["O", 0.3607, 0.3177, 0.6548], ["O", 0.596, 0.3876, 0.5684], ["O", 0.185, 0.2498, 0.4097], ["Ti", 0.7327, 0.3264, 0.6874], ["O", 0.4397, 0.9972, 0.454], ["O", 0.237, 0.4564, 0.4859], ["Be", 0.2058, 0.3035, 0.2941], ["O", 0.5442, 0.2158, 0.6742], ["O", 0.4998, 0.9443, 0.6477], ["O", 0.1036, 0.4324, 0.6938], ["O", 0.0467, 0.2275, 0.2839], ["Ti", 0.5135, 0.471, 0.6048], ["O", 0.2116, 0.3982, 0.5929], ["O", 0.3669, 0.6846, 0.6426], ["Be", 0.1387, 0.0747, 0.742], ["O", 0.0924, 0.828, 0.8683], ["O", 0.522, 0.476, 0.2743], ["O", 0.2707, 0.6579, 0.7576], ["O", 0.5022, 0.3101, 0.8269], ["Be", 0.4268, 0.5327, 0.2656], ["O", 0.8035, 0.2047, 0.7105], ["Be", 0.2361, 0.0631, 0.3002], ["O", 0.83, 0.2047, 0.2299], ["Be", 0.0159, 0.0915, 0.5587], ["O", 0.6122, 0.7589, 0.4747], ["Be", 0.291, 0.3084, 0.7147], ["O", 0.822, 0.0098, 0.7547], ["O", 0.9804, 0.4514, 0.4402], ["Ti", 0.4393, 0.8404, 0.71], ["O", 0.3744, 0.8832, 0.873], ["O", 0.1878, 0.6728, 0.2809], ["O", 0.3618, 0.7326, 0.4471], ["Be", 0.0533, 0.768, 0.5132], ["O", 0.4281, 0.5246, 0.4037], ["Be", 0.4488, 0.0567, 0.2596], ["Be", 0.734, 0.6008, 0.7005], ["Be", 0.4698, 0.8216, 0.602], ["Be", 0.7136, 0.0615, 0.7432], ["Be", 0.2372, 0.5675, 0.2554], ["O", 0.8378, 0.5885, 0.8487], ["O", 0.9158, 0.6276, 0.5362], ["Ti", 0.0025, 0.1542, 0.4433], ["O", 0.8369, 0.7646, 0.7234], ["Be", 0.1831, 0.734, 0.7522], ["Be", 0.4044, 0.1239, 0.4368], ["O", 0.2904, 0.9675, 0.2741], ["O", 0.6645, 0.023, 0.5006], ["Ti", 0.4319, 0.8477, 0.3897], ["O", 0.3106, 0.1789, 0.742], ["Be", 0.848, 0.8275, 0.4361], ["Be", 0.248, 0.2724, 0.6024], ["Ti", 0.1182, 0.8677, 0.3958], ["O", 0.0289, 0.9729, 0.7907], ["O", 0.8502, 0.97, 0.4379], ["O", 0.502, 0.2565, 0.4735], ["Ti", 0.5068, 0.6043, 0.7606], ["O", 0.9892, 0.8382, 0.458], ["O", 0.5195, 0.2159, 0.2585], ["Ti", 0.6689, 0.4389, 0.8056], ["Be", 0.246, 0.1471, 0.392], ["O", 0.4125, 0.8557, 0.547], ["O", 0.6318, 0.9788, 0.4018], ["Be", 0.0484, 0.5316, 0.2839], ["Be", 0.1212, 0.9912, 0.49], ["O", 0.9699, 0.707, 0.3652], ["O", 0.3923, 0.6287, 0.2287], ["O", 0.1862, 0.4987, 0.3882], ["O", 0.0783, 0.4547, 0.2364], ["Be", 0.47, 0.3008, 0.5262], ["O", 0.3123, 0.0475, 0.6363], ["Be", 0.8555, 0.3149, 0.4686], ["Ti", 0.487, 0.3136, 0.3064], ["Be", 0.3914, 0.1938, 0.677], ["Be", 0.1168, 0.9614, 0.8379], ["Be", 0.5689, 0.648, 0.4262], ["Be", 0.9181, 0.8282, 0.6671], ["Be", 0.83, 0.5079, 0.4985], ["O", 0.1182, 0.1073, 0.6067], ["O", 0.9255, 0.2134, 0.3801], ["O", 0.9436, 0.4436, 0.3291], ["O", 0.3408, 0.3042, 0.5491], ["O", 0.6403, 0.5886, 0.6486], ["Be", 0.9905, 0.2985, 0.2454], ["Be", 0.7672, 0.9294, 0.6045], ["O", 0.4037, 0.1939, 0.3738], ["Be", 0.9917, 0.8274, 0.7491], ["Be", 0.3725, 0.1811, 0.8039], ["O", 0.6948, 0.4265, 0.3357], ["Be", 0.7803, 0.3488, 0.3254], ["O", 0.7128, 0.2255, 0.4293], ["O", 0.923, 0.225, 0.4892], ["Ti", 0.7888, 0.5803, 0.3798], ["O", 0.8038, 0.8951, 0.8541], ["Be", 0.9303, 0.1476, 0.3241], ["O", 0.5569, 0.9783, 0.752], ["O", 0.1626, 0.735, 0.4821], ["O", 0.6217, 0.5277, 0.7506], ["O", 0.7927, 0.0175, 0.3017], ["O", 0.4713, 0.5677, 0.5524], ["Be", 0.659, 0.3219, 0.4587], ["O", 0.8609, 0.9363, 0.6563], ["O", 0.0437, 0.7265, 0.772], ["Be", 0.491, 0.0795, 0.629], ["Be", 0.2423, 0.8204, 0.301], ["O", 0.0854, 0.5884, 0.6055], ["O", 0.7256, 0.7008, 0.4003], ["O", 0.542, 0.6491, 0.8309], ["Be", 0.7446, 0.1491, 0.3799], ["Be", 0.7639, 0.8666, 0.715], ["Be", 0.2042, 0.494, 0.7537], ["Be", 0.8115, 0.1064, 0.525], ["O", 0.2327, 0.0411, 0.4424], ["Be", 0.0317, 0.0574, 0.6619], ["Ti", 0.1994, 0.5321, 0.6325], ["O", 0.2716, 0.8573, 0.7131], ["O", 0.2645, 0.8465, 0.3656], ["Be", 0.8807, 0.9649, 0.803], ["O", 0.7518, 0.4925, 0.4445], ["Be", 0.3435, 0.562, 0.3567], ["O", 0.5509, 0.9953, 0.254], ["Ti", 0.992, 0.2645, 0.7305], ["Be", 0.683, 0.2958, 0.5684], ["O", 0.7995, 0.3585, 0.6165], ["Be", 0.2209, 0.936, 0.6798], ["Be", 0.9961, 0.7038, 0.8321], ["Be", 0.3359, 0.8365, 0.4911], ["O", 0.0725, 0.1009, 0.5023], ["O", 0.0996, 0.1797, 0.708], ["Be", 0.6047, 0.0677, 0.4491], ["O", 0.9609, 0.7498, 0.6295], ["Be", 0.2633, 0.9181, 0.8654], ["O", 0.7708, 0.3506, 0.513], ["O", 0.5889, 0.7666, 0.7214], ["O", 0.3281, 0.4513, 0.7442], ["O", 0.2755, 0.0553, 0.8391], ["O", 0.7134, 0.19, 0.3241], ["Be", 0.5679, 0.7263, 0.5356], ["O", 0.8179, 0.5228, 0.685], ["O", 0.0692, 0.3572, 0.788], ["O", 0.6191, 0.827, 0.5859], ["Be", 0.7127, 0.0984, 0.2755], ["O", 0.4333, 0.7276, 0.3445], ["O", 0.1298, 0.0035, 0.3501], ["H", 0.426, 0.6608, 0.1928], ["H", 0.5157, 0.8958, 0.2531], ["H", 0.8104, 0.9601, 0.2775], ["H", 0.7963, 0.2484, 0.2051], ["H", 0.6297, 0.7353, 0.8408], ["H", 0.7506, 0.9326, 0.8708], ["H", 0.8186, 0.6156, 0.8835], ["H", 0.3523, 0.7888, 0.8799]]}, "structure_after_r2scan": {"lattice_angstrom": [[11.0, 0.0, 0.0], [-5.5, 9.526, 0.0], [0.0, 0.0, 24.685]], "sites_fractional": [["Mo", 0.2482, 0.6638, 0.0452], ["S", 0.9148, 0.3312, 0.9816], ["S", 0.9159, 0.3322, 0.1079], ["Mo", 0.4158, 0.9984, 0.0458], ["S", 0.0822, 0.6652, 0.982], ["S", 0.082, 0.6641, 0.1089], ["Mo", 0.2492, 0.1646, 0.0453], ["S", 0.9152, 0.8307, 0.9825], ["S", 0.9155, 0.8316, 0.1091], ["Mo", 0.4153, 0.4977, 0.0449], ["S", 0.0821, 0.1636, 0.9818], ["S", 0.0821, 0.1649, 0.1084], ["Mo", 0.582, 0.8309, 0.0453], ["S", 0.2488, 0.4979, 0.9815], ["S", 0.248, 0.4966, 0.108], ["Mo", 0.5811, 0.3307, 0.0453], ["S", 0.249, 0.9972, 0.9825], ["S", 0.2488, 0.9981, 0.109], ["Mo", 0.7488, 0.665, 0.0458], ["S", 0.415, 0.3308, 0.9817], ["S", 0.415, 0.3314, 0.1087], ["Mo", 0.9153, 0.9976, 0.0454], ["S", 0.5828, 0.6647, 0.9818], ["S", 0.5813, 0.6642, 0.1086], ["Mo", 0.7486, 0.1648, 0.0453], ["S", 0.4153, 0.8312, 0.9823], ["S", 0.4149, 0.8306, 0.1087], ["Mo", 0.9159, 0.4984, 0.0451], ["S", 0.5815, 0.1644, 0.982], ["S", 0.5822, 0.1652, 0.109], ["Mo", 0.0819, 0.831, 0.0457], ["S", 0.748, 0.4981, 0.9823], ["S", 0.7488, 0.4973, 0.1086], ["Mo", 0.0819, 0.331, 0.0447], ["S", 0.7485, 0.9981, 0.9823], ["S", 0.7485, 0.9976, 0.1086], ["O", 0.5523, 0.1344, 0.5754], ["O", 0.2783, 0.4746, 0.3005], ["Be", 0.523, 0.0068, 0.54], ["Be", 0.2983, 0.4395, 0.5394], ["O", 0.0731, 0.9446, 0.7022], ["O", 0.7075, 0.3554, 0.7705], ["Ti", 0.158, 0.5711, 0.457], ["Be", 0.6745, 0.9211, 0.456], ["Ti", 0.9016, 0.5801, 0.614], ["O", 0.8535, 0.0599, 0.5736], ["Be", 0.18, 0.0114, 0.5944], ["O", 0.2702, 0.2219, 0.2905], ["Be", 0.2668, 0.4158, 0.4286], ["O", 0.1272, 0.9211, 0.5449], ["Be", 0.9986, 0.4088, 0.38], ["O", 0.3454, 0.3156, 0.6566], ["O", 0.5812, 0.3897, 0.5708], ["O", 0.1727, 0.2507, 0.4119], ["Ti", 0.7174, 0.3312, 0.6906], ["O", 0.4267, 0.9982, 0.4563], ["O", 0.2224, 0.4574, 0.4873], ["Be", 0.1949, 0.3071, 0.2953], ["O", 0.5297, 0.2162, 0.6765], ["O", 0.4869, 0.946, 0.6499], ["O", 0.0929, 0.4395, 0.6973], ["O", 0.0355, 0.2335, 0.2856], ["Ti", 0.498, 0.4729, 0.6074], ["O", 0.1967, 0.3984, 0.5954], ["O", 0.3524, 0.6861, 0.6456], ["Be", 0.1231, 0.0767, 0.7453], ["O", 0.0625, 0.8379, 0.8746], ["O", 0.5129, 0.4791, 0.2774], ["O", 0.2809, 0.664, 0.761], ["O", 0.4798, 0.314, 0.8308], ["Be", 0.4173, 0.5341, 0.2665], ["O", 0.7935, 0.2144, 0.7154], ["Be", 0.2259, 0.0659, 0.3032], ["O", 0.8187, 0.2088, 0.23], ["Be", 0.0017, 0.0917, 0.5614], ["O", 0.5999, 0.7614, 0.4764], ["Be", 0.2757, 0.307, 0.7161], ["O", 0.8096, 0.0142, 0.757], ["O", 0.9665, 0.4541, 0.4411], ["Ti", 0.4291, 0.8451, 0.7137], ["O", 0.2953, 0.8322, 0.8341], ["O", 0.18, 0.6765, 0.2813], ["O", 0.3493, 0.7337, 0.4487], ["Be", 0.039, 0.7693, 0.515], ["O", 0.4156, 0.5261, 0.4054], ["Be", 0.4376, 0.0597, 0.2613], ["Be", 0.7161, 0.6033, 0.7051], ["Be", 0.4563, 0.8225, 0.6047], ["Be", 0.7044, 0.0689, 0.746], ["Be", 0.2284, 0.5707, 0.2546], ["O", 0.8147, 0.5942, 0.8511], ["O", 0.9032, 0.6292, 0.5391], ["Ti", 0.9898, 0.1572, 0.4454], ["O", 0.8256, 0.767, 0.7281], ["Be", 0.2057, 0.7627, 0.7731], ["Be", 0.391, 0.1242, 0.4394], ["O", 0.2797, 0.9705, 0.2764], ["O", 0.6517, 0.025, 0.5027], ["Ti", 0.42, 0.8491, 0.3913], ["O", 0.2946, 0.1792, 0.745], ["Be", 0.8348, 0.8301, 0.4378], ["Be", 0.2338, 0.2725, 0.6044], ["Ti", 0.1058, 0.867, 0.3989], ["O", 0.0147, 0.9843, 0.7944], ["O", 0.8378, 0.9729, 0.4393], ["O", 0.4871, 0.2568, 0.4761], ["Ti", 0.4807, 0.6097, 0.764], ["O", 0.9746, 0.8402, 0.4606], ["O", 0.5089, 0.219, 0.2599], ["Ti", 0.6465, 0.4424, 0.809], ["Be", 0.2328, 0.1472, 0.3943], ["O", 0.3982, 0.856, 0.549], ["O", 0.619, 0.9816, 0.4037], ["Be", 0.0404, 0.5344, 0.2837], ["Be", 0.1069, 0.9925, 0.4925], ["O", 0.9576, 0.7057, 0.369], ["O", 0.3834, 0.6259, 0.2268], ["O", 0.1737, 0.5018, 0.389], ["O", 0.0705, 0.4588, 0.2354], ["Be", 0.4555, 0.3023, 0.5286], ["O", 0.2965, 0.0441, 0.6405], ["Be", 0.8421, 0.317, 0.4702], ["Ti", 0.4761, 0.3151, 0.3088], ["Be", 0.377, 0.1933, 0.6786], ["Be", 0.0932, 0.9743, 0.8446], ["Be", 0.5565, 0.6505, 0.4276], ["Be", 0.9064, 0.8299, 0.6717], ["Be", 0.8143, 0.5098, 0.5016], ["O", 0.1036, 0.1064, 0.6095], ["O", 0.9128, 0.2174, 0.3821], ["O", 0.9342, 0.4459, 0.3285], ["O", 0.3258, 0.3053, 0.551], ["O", 0.6219, 0.5879, 0.6526], ["Be", 0.9795, 0.3031, 0.2458], ["Be", 0.7536, 0.9306, 0.6075], ["O", 0.3906, 0.1949, 0.3755], ["Be", 0.9832, 0.8284, 0.753], ["Be", 0.353, 0.1832, 0.807], ["O", 0.6829, 0.427, 0.3386], ["Be", 0.7706, 0.3529, 0.326], ["O", 0.6987, 0.228, 0.4311], ["O", 0.9088, 0.2272, 0.4915], ["Ti", 0.7747, 0.5815, 0.3827], ["O", 0.796, 0.9102, 0.859], ["Be", 0.919, 0.1525, 0.3257], ["O", 0.5491, 0.9847, 0.7548], ["O", 0.1487, 0.7384, 0.4817], ["O", 0.6037, 0.5386, 0.7561], ["O", 0.7828, 0.0218, 0.3026], ["O", 0.4563, 0.5699, 0.5545], ["Be", 0.6445, 0.3237, 0.4613], ["O", 0.8475, 0.9371, 0.6598], ["O", 0.0417, 0.7384, 0.7806], ["Be", 0.4777, 0.08, 0.6316], ["Be", 0.2313, 0.8229, 0.3027], ["O", 0.0708, 0.5897, 0.6083], ["O", 0.7131, 0.7043, 0.4015], ["O", 0.5091, 0.6515, 0.8352], ["Be", 0.7319, 0.1523, 0.3815], ["Be", 0.7511, 0.8682, 0.7186], ["Be", 0.1952, 0.4988, 0.7552], ["Be", 0.7982, 0.1093, 0.5279], ["O", 0.2193, 0.0419, 0.445], ["Be", 0.0158, 0.0604, 0.6643], ["Ti", 0.1858, 0.534, 0.6346], ["O", 0.2695, 0.8686, 0.7228], ["O", 0.2522, 0.8472, 0.3673], ["Be", 0.8673, 0.9728, 0.8061], ["O", 0.7346, 0.4951, 0.4481], ["Be", 0.3315, 0.5643, 0.358], ["O", 0.5399, 0.9985, 0.2552], ["Ti", 0.9812, 0.2707, 0.7339], ["Be", 0.6686, 0.2973, 0.5709], ["O", 0.7839, 0.3634, 0.6197], ["Be", 0.2117, 0.9377, 0.6871], ["Be", 0.9734, 0.7119, 0.8375], ["Be", 0.3232, 0.8381, 0.4924], ["O", 0.0572, 0.1017, 0.5049], ["O", 0.0851, 0.1817, 0.71], ["Be", 0.592, 0.0699, 0.451], ["O", 0.9457, 0.7525, 0.6324], ["Be", 0.2247, 0.9085, 0.8603], ["O", 0.7576, 0.3523, 0.5155], ["O", 0.5768, 0.7699, 0.7241], ["O", 0.3115, 0.4483, 0.7448], ["O", 0.2543, 0.0576, 0.8428], ["O", 0.703, 0.1938, 0.3254], ["Be", 0.5546, 0.7285, 0.5375], ["O", 0.801, 0.526, 0.6892], ["O", 0.058, 0.3623, 0.7916], ["O", 0.6057, 0.8282, 0.5883], ["Be", 0.702, 0.102, 0.2765], ["O", 0.4228, 0.7301, 0.3458], ["O", 0.1179, 0.0031, 0.3527], ["H", 0.4213, 0.662, 0.1917], ["H", 0.5049, 0.8989, 0.2556], ["H", 0.8028, 0.9663, 0.278], ["H", 0.7826, 0.2514, 0.2056], ["H", 0.5995, 0.7317, 0.846], ["H", 0.7411, 0.948, 0.8739], ["H", 0.794, 0.6112, 0.8876], ["H", 0.2966, 0.7566, 0.8541]]}, "definitions": "The barrier for holes is the channel's valence edge less the insulator's, and that for electrons is the insulator's conduction edge less the channel's. By our own rule, the glass's valence edge passes over one filled level for every 20 anions, which in oxides usually puts it 0.2 to 0.7 eV under the highest, and with nitrogen can put it further. Its conduction edge passes over up to as many empty levels that are spread over fewer than ten atoms.", "run_times": ["r²SCAN and HSE06 on the channel in our DFT code, 2 runs (3 to 12 atoms): 8 to 30 s each on 16 vCPUs (AMD EPYC, Intel Xeon).", "melt, quench and vibrations of the glass with PET-MAD, 6 runs (132 atoms): 2,782 to 10,249 s each on 4 vCPUs (AMD EPYC).", "r²SCAN relaxation of the glass in our DFT code, 6 runs (132 atoms): 163 to 365 s each on 16 vCPUs (AMD EPYC, Intel Xeon).", "levels of the glass in our DFT code, once with HSE06 and twice with dielectric-dependent PBE0, 6 runs (132 atoms): 193 to 381 s each on 16 vCPUs (AMD EPYC).", "melt and quench of the film with PET-MAD, 16 runs (166 atoms): 1,348 to 3,224 s each on 4 vCPUs (AMD EPYC, Intel Xeon).", "relaxation of the sheet on the film with PET-MAD and D3, 16 runs (202 atoms): 436 to 1,002 s each on 4 vCPUs (AMD EPYC, Intel Xeon).", "r²SCAN+rVV10 relaxation of the stack in our DFT code, 16 runs (202 atoms): 57 to 118 s each on 16 vCPUs (AMD EPYC, Intel Xeon)."]}